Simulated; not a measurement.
{"formula": "Ba6In2NF", "space_group": "Fm-3m", "property": "electric field gradients and quadrupole couplings", "method": {"name": "r²SCAN+rVV10", "program": "dft", "known_error": "In our tests on 74 crystals, none a known magnet or with a U, 83 quadrupole couplings lay typically 10% from the measured ones, but small ones can be far off, and in four salts with nearly degenerate d orbitals Fe's Mössbauer splittings were mostly 1.6 to 3 times too large."}, "notes": ["The gradients are for atoms at rest. Vzz is the tensor's principal value of largest size. A coupling is the size of eQVzz/h, for the isotope's tabulated quadrupole moment Q (Stone, IAEA, INDC(NDS)-0833, 2021).", "Spin–orbit coupling is left out, which can move the gradients at and beside In. In our tests it moved some heavy elements' by next to nothing, and Bi's in Bi₂Se₃ by over half.", "The gradients are those of the magnetic state, whose order, uneven filling of the orbitals or slight distortion can give a site a gradient or an asymmetry that the structure's symmetry forbids. Where it makes a site's atoms differ, the largest is given. An NQR line leaves out the hyperfine field of that order, which would split it."], "caution": "The crystal's structure or ground state is in some doubt; see the notes after the results.", "structure": {"cell": {"a": 11.085}, "sites": [["Ba", "24e", 0.2418, 0, 0], ["In", "8c", 0.25, 0.25, 0.25], ["N", "4a", 0, 0, 0], ["F", "4b", 0.5, 0.5, 0.5]], "relaxed_in": "r²SCAN+rVV10", "starting_structure": "a calculated one from the Materials Project"}, "values": {"sites": {"Ba": {"Vzz_1e21_V_per_m2": -8.97, "asymmetry": 0.0, "Vzz_axis": "along ⟨100⟩ (along its bonds to F and N)", "isotope": "137Ba", "quadrupole_coupling_size_MHz": 51.2, "highest_NQR_line_MHz": 25.6}, "In": {"Vzz_1e21_V_per_m2": 0.0}, "N": {"Vzz_1e21_V_per_m2": 0.0}, "F": {"Vzz_1e21_V_per_m2": 0.0}}}, "ground_state": {"method": "r²SCAN+rVV10", "program": "dft", "energy_above_hull_meV_per_atom": 0, "magnetic_order": "ferromagnetic"}, "notes_on_the_results": {"notes": ["Among the atoms of Ba, Vzz lies along 3 different directions.", "The remaining notes are on the crystal's structure and ground state.", "DFT often gives a metal weak moments that the real one lacks, so this one's may not be real."]}, "run_times": {"this_property": ["r²SCAN+rVV10 single point with electric field gradients, 2 runs (10 atoms, spin-polarised): 22 s (8×8×8 k-mesh) and 29 s (11×11×11 k-mesh) on 16 vCPUs (AMD EPYC)."]}}